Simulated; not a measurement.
{"formula": "TlSrNbS4", "space_group": "P2_1/m", "property": "band gap", "method": {"name": "HSE06, without phonons or spin–orbit coupling, but for the values that name the coupling", "program": "dft", "known_error": "In our tests on 150 semiconductors to which it gave 1 to 4 eV, HSE06 missed the measured gap by 0.3 eV on average, and was up to about 1 eV too narrow in ionic ones."}, "notes": ["The change that spin–orbit coupling makes to the gap is from HSE06 made self-consistent with it."], "values": {"band_gap_eV": 2.97, "gap_type": "direct", "valence_top_at": "Γ", "conduction_bottom_at": "Γ", "least_direct_gap_eV": 2.97, "band_gap_with_spin_orbit_eV": 2.96, "least_direct_gap_with_spin_orbit_eV": 2.96}, "structure": {"cell": {"a": 7.018, "b": 6.798, "c": 8.608, "beta": 107.69}, "sites": [["Tl", "2e", 0.2279, 0.25, 0.4348], ["Sr", "2e", 0.2653, 0.25, 0.9425], ["Nb", "2e", 0.7138, 0.25, 0.8084], ["S", "2e", 0.9059, 0.25, 0.0735], ["S", "2e", 0.9083, 0.25, 0.6402], ["S", "4f", 0.4997, 0.01, 0.2365]], "relaxed_in": "r²SCAN+rVV10", "starting_structure": "a calculated one from the Alexandria database"}, "ground_state": {"method": "r²SCAN+rVV10", "program": "dft", "energy_above_hull_meV_per_atom": 27, "band_gap_eV": 2.37, "band_gap_with_spin_orbit_eV": 2.36, "magnetic_order": "none"}, "run_times": {"this_property": ["HSE06 single point with band energies, 2 runs (14 atoms): 6 s (12 k-points, bands at 1 k-point) and 10 s (24 k-points, bands at 6 k-points) on 16 vCPUs.", "HSE06+SOC single point with band energies (14 atoms, 12 k-points, bands at 1 k-point): 49 s on 16 vCPUs (Intel Xeon).", "Together these used 17 vCPU-minutes."]}}